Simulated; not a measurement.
{"formula": "Mg14FeCrO16", "space_group": "Pmmm", "property": "band gap", "method": {"name": "HSE06, without phonons or spin–orbit coupling", "program": "dft", "known_error": "In our tests on 44 magnetic insulators of 3d metals, HSE06 missed the measured gap, mostly an edge of absorption, by 0.7 eV on average, and was usually too wide."}, "notes": ["Excitations within a partly filled d shell can absorb light far below this gap.", "The remaining notes are on the crystal's structure and ground state.", "r²SCAN+U can choose the wrong magnetic order, or give one to a crystal that really has none.", "With a U, an order of the d orbitals can distort a crystal far more than it really does."], "caution": "The crystal's structure or ground state is in some doubt; see the notes after the results.", "values": {"band_gap_eV": 2.74, "gap_type": null, "least_direct_gap_eV": null, "sizes_of_the_largest_moments_within_atomic_spheres_μB": {"Fe": 3.42, "Cr": 3.14}}, "structure": {"cell": {"a": 4.223, "b": 8.365, "c": 8.571}, "sites": [["Mg", "1a", 0, 0, 0], ["Mg", "1g", 0, 0.5, 0.5], ["Mg", "2o", 0.5, 0.2493, 0], ["Mg", "2p", 0.5, 0.2499, 0.5], ["Mg", "2s", 0.5, 0, 0.2505], ["Mg", "2t", 0.5, 0.5, 0.254], ["Mg", "4u", 0, 0.2507, 0.2508], ["Fe", "1c", 0, 0, 0.5], ["Cr", "1e", 0, 0.5, 0], ["O", "1b", 0.5, 0, 0], ["O", "1d", 0.5, 0, 0.5], ["O", "1f", 0.5, 0.5, 0], ["O", "1h", 0.5, 0.5, 0.5], ["O", "2m", 0, 0.2526, 0], ["O", "2n", 0, 0.2481, 0.5], ["O", "2q", 0, 0, 0.241], ["O", "2r", 0, 0.5, 0.2651], ["O", "4v", 0.5, 0.2501, 0.2498]], "relaxed_in": "r²SCAN+U (U = 2.5 eV on Fe and 1 eV on Cr)", "starting_structure": "a calculated one from the Materials Project"}, "ground_state": {"method": "r²SCAN+U", "program": "dft", "energy_above_hull_meV_per_atom": 59, "band_gap_eV": 1.52, "magnetic_order": "antiferromagnetic"}, "notes_on_the_results": {"notes": ["Whether the gap is direct is left open, since the calculated cell, of 64 atoms, is nearly 32 copies of a smaller one, whose bands it folds together.", "The remaining notes are on the crystal's structure and ground state.", "The crystal's relaxation began in space group P4/mmm with 32 atoms in the primitive cell, and didn't keep that symmetry.", "The lowest calculated mixture of competing phases rests on the fitted energy of Fe, with which that metal's compounds are usually off by 0.1 eV for each of its atoms, and seldom by over 0.3. Alloys and other metal-rich compounds of Fe are left out in r²SCAN+U, and one of them might lower the mixture."]}, "run_times": {"this_property": ["HSE06 single point with band energies (64 atoms, 12 k-points, bands at 6 k-points, spin-polarised): 2.7 min on 32 vCPUs (Intel Xeon)."]}}